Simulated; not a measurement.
{"formula": "Sr2SnIrO6", "space_group": "P2_1/c", "property": "magnetic ground state among collinear orders", "method": {"name": "r²SCAN", "program": "The DFT code, and the DFT code for spin–orbit coupling, in r²SCAN's locally collinear form", "known_error": "On insulators without a U in our tests, it told rightly whether a magnet has a net moment or is an antiferromagnet in 124 of 135, missed measured ordered moments by 0.4 μB on average, and gave an order to 9 of 22 that really have none. Its competing phases and elements may have used one too. Put on one zero, their energies agreed within 0.13 meV per atom in nine of ten, but about one magnetic run in fifty ended in another state."}, "notes": ["The moments are spins alone, and a site's is that within a sphere whose radius is about 0.4 of its atom's shortest bond. That holds only a third to three quarters of a 4d or 5d ion's spin.", "A label such as O1 counts that element's sites, in the structure's order.", "The values with spin–orbit coupling rest on a further run, with no atom moved and the spins started along c. All the others leave it out.", "The magnetic orders were compared without spin–orbit coupling, which is strong on Ir, and can change which is lowest."], "caution": "Some of these results are doubtful; see the notes after them.", "structure": {"cell": {"a": 5.648, "b": 5.691, "c": 9.754, "beta": 125.1}, "sites": [["Sr", "4e", 0.2568, 0.0312, 0.7506], ["Sn", "2a", 0, 0, 0], ["Ir", "2d", 0.5, 0, 0.5], ["O", "4e", 0.1877, 0.016, 0.2542], ["O", "4e", 0.2493, 0.7089, 0.033], ["O", "4e", 0.3231, 0.2111, 0.036]], "relaxed_in": "r²SCAN", "starting_structure": "a calculated one from the Alexandria database"}, "values": {"magnetic_order": "antiferromagnetic", "kind_of_order_is_decided_in_this_method": true, "net_moment_μB_per_formula_unit": 0.0, "site_moments_μB": {"Ir": [0.44, -0.44], "O1": [0.07, -0.07], "O2": [0.07, -0.07]}, "with_spin_orbit": {"sizes_of_spin_moments_μB": {"Ir": 0.22}}, "without_it_on_the_same_k_points": {"sizes_of_spin_moments_μB": {"Ir": 0.45}}, "list_of_orders": [{"order": "the ground state's order (spins opposed in 1/3 of the Ir–Ir pairs at 5.65 Å, all at 5.67 Å and none at 5.69 Å)", "energy_meV_per_magnetic_atom": -4.1}, {"order": "parallel spins", "energy_meV_per_magnetic_atom": 0}, {"order": "spins opposed in 1/3 of the Ir–Ir pairs at 5.65 Å, half at 5.67 Å and all at 5.69 Å", "energy_meV_per_magnetic_atom": 0.3}, {"order": "spins opposed in 2/3 of the Ir–Ir pairs at 5.65 Å, half at 5.67 Å and none at 5.69 Å", "energy_meV_per_magnetic_atom": 0.8}, {"order": "spins opposed in all of the Ir–Ir pairs at 5.65 Å, none at 5.67 Å and none at 5.69 Å", "energy_meV_per_magnetic_atom": 2.1}]}, "ground_state": {"method": "r²SCAN", "program": "The DFT code, and the DFT code for spin–orbit coupling, in r²SCAN's locally collinear form", "energy_above_hull_meV_per_atom": 56}, "notes_on_the_results": {"notes": ["By their coarse meshes of k-points, the list's energies can be several meV off.", "Spins are opposed in 1/3 of the Ir–Ir pairs at 5.65 Å and in all at 5.67 Å. The spins form alternating (100) layers, 4.6 Å apart.", "This is the lowest state found from nine collinear starts. The list's distances and energies, per Ir, are from rougher runs with fewer k-points, on the structure relaxed from parallel spins. With the full k-points, and relaxed only where that promised a gain, this state lies 4.1 meV per Ir below parallel spins. Relaxing this order promised next to no gain, so its structure is the one to which the parallel start relaxed. The list leaves out further states, from +0.9 up.", "Without a U, the gap in r²SCAN of a compound with moments on an open d shell can be several times too narrow.", "The two runs' gaps are 0.36 eV with the coupling and 0.32 eV without it. The gap with the coupling is given as it stands, so its difference from the ground state's own gap includes the change of PAW data. The DFT code warned that the run with the coupling may be on a saddle point, so there may be a lower state.", "With spin–orbit coupling, Ir's spin density can point many ways within each atom, and r²SCAN has no unique form for that. The run with it takes the locally collinear form, which follows the spin's direction at each point. The gap and Ir's spin can depend strongly on that choice, and on the code. The projected form, which is the DFT code's default and takes only the spin along one axis, tends to give narrower gaps, and the multicollinear form wider ones. None is known to be the most accurate.", "The integral of the spin density's size, whatever its direction, is 0.99 μB per formula unit with the coupling and 1.01 without it."]}}